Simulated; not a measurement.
{"formula": "BaLuCuFeO5", "space_group": "P4mm", "property": "surface energy and band edges", "of": {"face": "(1 0 0)", "terminations": ["BaLuO2, with CuFeO3 at 1.92 Å beneath it as cut", "CuFeO3, with BaLuO2 at 1.92 Å beneath it as cut"]}, "method": {"name": "r²SCAN+U (U = 2.5 eV on Fe) on a slab", "program": "dft"}, "notes": ["The cut breaks 10.1 Ba–O (2.75 to 2.91 Å), 6.7 Lu–O (2.33 to 2.39 Å), 3.4 Cu–O (1.92 Å) and 3.4 Fe–O (1.99 Å) bonds per nm², besides 3.4 Ba–O (3.43 Å) contacts, for the two new faces together.", "The slab's two sides differ, so its energy and stress are their means, and any pair of numbers is in the order of the terminations.", "With a U, the d or f electrons at a face may have several states, and no other was sought.", "The slab is bare and stoichiometric. A learned potential (PET-OMat) chose its cut.", "The remaining notes are on the crystal's structure and ground state.", "r²SCAN binds monovalent Cu in oxides too weakly against divalent Cu and the metal, by about 0.1 eV for each Cu atom in our test against measurement. So it makes Cu₂O unstable against CuO and Cu, though the real one is stable.", "r²SCAN+U can choose the wrong magnetic order, or give one to a crystal that really has none."], "caution": "Some of these results are doubtful; see the notes after them.", "values": {"mean_surface_energy_J_per_m2": null, "ionisation_energy_eV": null, "electron_affinity_eV": null}, "structure": {"cell": {"a": 3.834, "c": 7.784}, "sites": [["Ba", "1a", 0, 0, 0], ["Lu", "1a", 0, 0, 0.4647], ["Cu", "1b", 0.5, 0.5, 0.26], ["Fe", "1b", 0.5, 0.5, 0.7043], ["O", "1b", 0.5, 0.5, 0.9424], ["O", "2c", 0.5, 0, 0.2809], ["O", "2c", 0.5, 0, 0.6346]], "relaxed_in": "r²SCAN+U (U = 2.5 eV on Fe)", "starting_structure": "a calculated one from the Materials Project", "slab": {"atoms": 90, "thickness_A": 19.2, "surface_cell": {"a": 7.67, "b": 8.68, "gamma": 116.2}}}, "ground_state": {"method": "r²SCAN+U", "program": "dft", "energy_above_hull_meV_per_atom": 2, "magnetic_order": "antiferromagnetic"}, "notes_on_the_results": {"notes": ["Those differ slightly, which adds to the error of any difference between the runs, and can by itself fail a check.", "As cut, the slab seems to have an electric field inside, from a polar cut or from charge that passes between its sides, and it wasn't relaxed. Another termination of this face needn't have one. Such a field tilts a slab's levels, and makes its energy depend on its thickness. So its figures are unreliable, and none is given as a value.", "The remaining notes are on the crystal's structure and ground state.", "The crystal has moments on Cu, which has no U, and in our tests on such compounds the gap in r²SCAN+U was typically a third of HSE06's."], "on_the_method": {"known_error": "None applies, since it gives no value."}}, "run_times": {"this_property": ["The learned potential PET-OMat, first guess at the structure, which DFT may not use (18 atoms): 13 s on 4 vCPUs (AMD EPYC).", "The learned potential PET-OMat, screening and relaxations of candidate slabs, 8 runs: from 9 s (at most 96 atoms) to 4.1 min (at most 96 atoms, 9 faces) on 16 vCPUs, summing to 15 min.", "r²SCAN+U single point, 21 runs (spin-polarised): from 38 s (18 atoms, 192 k-points) to 22 min (90 atoms, 32 k-points, cell with vacuum) on 16 vCPUs, summing to 2.5 h.", "r²SCAN+U single point, 7 runs (spin-polarised, cell with vacuum): from 7.2 min (144 atoms, 32 k-points) to 65 min (162 atoms, 32 k-points) on 32 vCPUs, summing to 2.7 h.", "r²SCAN+U single point, 3 runs (18 atoms, spin-polarised): from 1.9 min (144 k-points) to 3.2 min (160 k-points) on 4 vCPUs (Intel Xeon), summing to 7.4 min.", "r²SCAN+U single point (90 atoms, 16 k-points, spin-polarised, cell with vacuum): 46 min on 16 vCPUs (Intel Xeon).", "r²SCAN+U single point (90 atoms, 64 k-points, spin-polarised, cell with vacuum): 2.3 h on 32 vCPUs (Intel Xeon).", "r²SCAN+U relaxation in a fixed cell, 2 runs (90 atoms, spin-polarised, cell with vacuum): 12 min (15 k-points, 6 steps) and 14 min (6 k-points, 7 steps) on 16 vCPUs (Intel Xeon).", "r²SCAN+U relaxation in a fixed cell (144 atoms, 15 k-points, spin-polarised, cell with vacuum, 7 steps): 21 min on 32 vCPUs (Intel Xeon).", "HSE06 single point with band energies (18 atoms, 32 k-points, bands at 2 k-points, spin-polarised): 55 s on 16 vCPUs (Intel Xeon).", "r²SCAN+U single point with band energies, 2 runs (18 atoms, bands at 1 k-point, spin-polarised): 9 s (32 k-points) and 19 s (147 k-points) on 4 vCPUs (AMD EPYC).", "HSE06 single point (90 atoms, 6 k-points, spin-polarised, cell with vacuum): 13 min on 32 vCPUs (Intel Xeon).", "Together these used 243 vCPU-hours.", "These runs were for 9 cuts of its faces together."]}}